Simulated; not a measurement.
{"material": "amorphous SiO₂/largely crystalline HfO₂ with an oxide layer of 75% Dy and 25% Ta", "family": "dipole layers between amorphous silica and largely crystalline hafnia", "design": {"dopant": "Dy", "codopant": "Ta", "share": 25}, "added_cations_1e14_per_cm2": {"Dy": 5.44, "Ta": 1.81}, "method": "Learned potentials made this structure. NEP89 quenched the two films, and PET-MAD relaxed them, and then, with every mass set to 25 u, melted the middle of the stack at 5000 K, held it at 3200 K for 4.5 ps, cooled it to 1400 K in 9 ps and then to 100 K, and relaxed it. r²SCAN in our DFT code at 500 eV (PAW, Γ point, dipole correction) then relaxed it for up to 12 steps, towards 0.12 eV/Å. Atoms tagged 0 stayed where the potentials put them, and those tagged 2 moved as one body. The undoped stacks' and crystalline oxides' values were calculated beforehand in our DFT code, with the same PAW files. A threshold shift is the vacuum step of a blank, which is the same stack with a layer of HfO₂, less this stack's. The learned potential is poor for open 4f shells, so it melted Y in place of Dy, and only the DFT relaxation tells the two apart. There Dy is trivalent, with its 4f electrons held in the core, so their levels are left out of the gap.", "check_against_measurements": "This method missed its check: for six elements, differences between mean shifts were 0.32 V off, where 0.25 was allowed and predicting no change gives 0.44. That supports a large change's direction, and not its size. The other quantities are unchecked. Measured with Dy alone, in other stacks: about −0.25 V from a 1 nm cap, of which an unknown share reached the interface (Van Elshocht et al., Journal of Vacuum Science and Technology B 27, 209, 2009).", "limits": "There is no silicon channel, gate metal or fixed charge, and the layer was put at the interface by hand. The potentials have no explicit long-range electrostatics. PET-MAD's energies favour large dipoles more than r²SCAN's do, so it probably exaggerates differences between layers. The slab's free faces can set its gap. The melt's height is fixed by an assumed volume for each oxide, which the added thickness mostly repeats.", "note": "This is one small glass. Its step scatters from glass to glass by 0.6 to 1.2 V, depending on the layer, so only the mean of many is a prediction. A state's shares are as our DFT code divides it among the atoms, and another division would give other shares.", "caution": "Some of these results are doubtful; see the notes after them.", "zero_of_the_shifts": "The blank only adds HfO₂ to HfO₂, which should shift nothing, yet its vacuum step lies 0.26 ± 0.05 V from that of the stack with no layer, for an unknown cause. So the zero of these shifts is unsure by about that much, and those from the blank were mostly more negative than the measured ones.", "threshold_shift_of_all_cells_V": {"mean": -0.302, "standard_error": 0.072, "cells": 127, "mean_from_the_stack_with_no_layer": -0.039}, "r2SCAN": {"vacuum_step_hafnia_less_silica_eV": -0.89, "slab_gap_eV": 3.964, "highest_filled_state_shares": {"O": 0.95, "Si": 0.0, "Hf": 0.03, "Dy": 0.02, "Ta": 0.0}, "lowest_empty_state_shares": {"O": 0.4, "Si": 0.0, "Hf": 0.6, "Dy": 0.0, "Ta": 0.0}, "threshold_shift_V": 0.006, "largest_force_left_eV_per_angstrom": 0.092, "dopants": {"Dy": {"effective_coordination_number": 5.0, "oxygen_bond_angstrom": 2.248, "share_of_its_oxygens_on_Si": 0.17, "share_of_its_oxygens_on_Hf": 0.57}, "Ta": {"effective_coordination_number": 5.23, "oxygen_bond_angstrom": 1.958, "share_of_its_oxygens_on_Si": 0.0, "share_of_its_oxygens_on_Hf": 0.45}}, "Si_O_Si_bridges": 46, "oxygens_on_one_Si": 4, "O_O_bonds": 0}, "structure_from_the_learned_potentials": {"cell_angstrom": [10.5, 10.5, 29.0], "elements": "O Si O O O O Si O O O Si O O Si O O Si Si Si O O Si O O O Si Si O Si O O O Si O O Si Si O O Si O Si O Si O O O O Si Si O O Si O O Si O O Si O O O O O O O Si O O O Si O O O Hf O O O O O Hf O O Hf O O Hf O O O Hf O O O Hf O O O Hf O Hf O O O O O O O O O O O Hf O O Hf Hf Hf O O Hf O O Hf Hf Hf Hf Hf Hf Hf O O O Hf Hf Hf O O O O O O Hf O Dy O Ta O O Dy O O Dy O O Dy O O O O O O Dy Ta Dy O", "tags": "0100100010110011011101001011001101001001100010000001001000010111011011111122122211121122122121122121112221121222221121222221212221111111211112121111111111111111111111", "positions_angstrom": [[7.891, 5.193, 6.184], [9.296, 1.774, 10.3], [6.822, 0.282, 7.914], [1.609, 0.13, 7.865], [2.184, 1.335, 9.953], [0.536, 1.276, 5.743], [8.693, 3.921, 6.849], [8.406, 7.182, 7.886], [6.129, 9.646, 12.225], [0.491, 7.145, 7.778], [9.018, 4.629, 9.96], [7.802, 1.812, 9.719], [2.058, 3.404, 5.235], [9.74, 7.282, 8.824], [9.824, 6.038, 9.915], [6.96, 8.925, 9.834], [4.563, 2.6, 8.123], [2.899, 7.999, 11.18], [3.759, 4.004, 10.68], [7.595, 4.893, 10.648], [5.439, 8.671, 7.618], [9.771, 9.328, 11.297], [3.94, 5.146, 5.096], [1.858, 6.798, 5.505], [3.12, 5.068, 9.633], [4.308, 0.776, 5.794], [6.183, 5.643, 10.641], [2.342, 9.386, 10.513], [6.03, 9.64, 8.768], [7.02, 7.79, 5.712], [2.407, 8.891, 14.996], [3.847, 0.624, 11.819], [7.302, 1.797, 8.18], [9.91, 8.626, 9.784], [4.41, 7.724, 5.35], [0.564, 7.515, 6.182], [6.942, 8.511, 11.407], [9.622, 7.086, 5.554], [4.414, 2.258, 5.046], [3.289, 0.179, 10.307], [9.477, 0.484, 11.239], [1.221, 1.483, 8.667], [6.127, 2.892, 8.221], [3.434, 6.524, 5.832], [5.11, 4.668, 11.368], [3.928, 3.719, 7.168], [5.436, 10.142, 5.437], [4.317, 1.161, 7.386], [8.194, 6.815, 6.305], [3.628, 3.622, 5.58], [8.135, 2.38, 6.896], [1.977, 6.849, 11.741], [0.884, 2.815, 6.164], [3.536, 6.479, 7.442], [10.174, 1.488, 8.983], [1.424, 10.497, 6.243], [8.848, 4.271, 8.409], [2.868, 0.084, 5.506], [5.616, 8.594, 6.001], [9.655, 3.323, 10.761], [0.703, 9.109, 5.924], [6.346, 7.015, 11.501], [2.87, 3.626, 11.944], [4.7, 10.301, 9.558], [10.112, 3.799, 6.075], [4.145, 2.752, 9.684], [4.004, 6.25, 8.957], [1.507, 2.741, 7.68], [5.604, 5.888, 9.127], [0.36, 9.223, 12.449], [4.615, 9.916, 12.692], [3.838, 7.514, 9.936], [3.943, 3.305, 15.283], [6.271, 8.178, 19.357], [10.07, 0.483, 22.425], [8.322, 9.866, 22.138], [10.025, 0.761, 20.254], [6.57, 9.544, 23.95], [8.321, 7.143, 21.946], [8.318, 1.893, 21.938], [1.472, 7.105, 19.805], [0.277, 9.092, 16.649], [0.403, 7.092, 14.845], [4.819, 8.397, 23.527], [10.076, 6.275, 20.189], [8.386, 0.811, 18.08], [1.319, 8.399, 23.531], [1.319, 4.62, 22.14], [4.936, 5.766, 18.057], [4.819, 9.868, 22.135], [8.319, 3.144, 23.524], [3.101, 2.868, 19.099], [8.32, 4.618, 22.138], [0.986, 8.973, 19.305], [8.148, 7.11, 19.777], [3.071, 1.852, 23.894], [3.074, 7.103, 23.903], [2.728, 6.08, 15.371], [6.57, 5.732, 22.429], [2.946, 0.704, 20.376], [6.756, 9.936, 18.516], [1.278, 0.825, 18.283], [4.817, 4.619, 22.139], [6.566, 7.104, 23.898], [6.569, 1.852, 23.892], [1.131, 6.47, 17.845], [3.008, 5.824, 20.311], [4.816, 7.144, 21.943], [1.413, 3.172, 16.864], [4.817, 1.893, 21.938], [10.066, 1.851, 23.897], [1.319, 9.868, 22.138], [3.069, 0.483, 22.423], [1.316, 7.146, 21.948], [3.25, 8.38, 17.299], [8.4, 2.1, 19.811], [8.321, 8.396, 23.529], [3.425, 2.465, 17.018], [3.068, 9.545, 23.951], [1.316, 1.896, 21.941], [4.818, 3.144, 23.524], [10.071, 9.543, 23.954], [10.067, 7.101, 23.906], [10.137, 10.047, 18.278], [10.069, 5.734, 22.432], [1.339, 2.076, 19.848], [1.318, 3.146, 23.526], [6.571, 0.481, 22.423], [3.068, 5.734, 22.431], [4.713, 6.907, 19.756], [8.148, 5.888, 18.241], [6.525, 3.186, 20.032], [6.812, 0.694, 20.24], [4.446, 9.333, 15.797], [6.546, 4.495, 18.399], [4.903, 1.889, 19.79], [6.569, 4.292, 23.952], [6.517, 5.851, 20.301], [8.247, 3.31, 18.18], [6.597, 4.306, 16.341], [10.295, 3.324, 19.652], [10.069, 4.291, 23.954], [2.885, 9.924, 18.662], [3.067, 4.292, 23.954], [4.895, 5.626, 15.817], [1.02, 3.694, 13.908], [0.398, 2.664, 15.327], [9.557, 1.237, 15.296], [5.225, 7.636, 15.287], [7.772, 2.368, 16.319], [6.18, 10.049, 16.651], [5.322, 2.628, 17.867], [1.532, 5.774, 13.498], [8.446, 8.596, 11.93], [4.536, 0.111, 14.137], [0.468, 9.851, 14.497], [3.291, 8.311, 19.89], [3.443, 0.531, 16.839], [1.606, 1.224, 14.607], [8.631, 8.834, 18.887], [9.472, 3.794, 15.948], [4.834, 0.047, 18.943], [3.177, 2.206, 13.537], [1.686, 7.503, 16.164], [10.046, 4.736, 17.938], [3.829, 8.536, 12.431]]}, "structure_after_r2SCAN": {"cell_angstrom": [10.5, 10.5, 29.0], "elements": "O Si O O O O Si O O O Si O O Si O O Si Si Si O O Si O O O Si Si O Si O O O Si O O Si Si O O Si O Si O Si O O O O Si Si O O Si O O Si O O Si O O O O O O O Si O O O Si O O O Hf O O O O O Hf O O Hf O O Hf O O O Hf O O O Hf O O O Hf O Hf O O O O O O O O O O O Hf O O Hf Hf Hf O O Hf O O Hf Hf Hf Hf Hf Hf Hf O O O Hf Hf Hf O O O O O O Hf O Dy O Ta O O Dy O O Dy O O Dy O O O O O O Dy Ta Dy O", "tags": "0100100010110011011101001011001101001001100010000001001000010111011011111122122211121122122121122121112221121222221121222221212221111111211112121111111111111111111111", "positions_angstrom": [[7.891, 5.193, 6.184], [9.299, 1.783, 10.3], [6.822, 0.282, 7.914], [1.609, 0.13, 7.865], [2.17, 1.26, 9.968], [0.536, 1.276, 5.743], [8.693, 3.921, 6.849], [8.406, 7.182, 7.886], [6.052, 9.526, 12.246], [0.491, 7.145, 7.778], [8.995, 4.627, 9.957], [7.81, 1.832, 9.714], [2.058, 3.404, 5.235], [9.74, 7.282, 8.824], [9.784, 6.046, 9.925], [6.952, 8.924, 9.837], [4.563, 2.6, 8.123], [2.787, 7.84, 11.12], [3.727, 3.945, 10.679], [7.565, 4.818, 10.642], [5.439, 8.671, 7.618], [9.746, 9.324, 11.253], [3.94, 5.146, 5.096], [1.858, 6.798, 5.505], [3.095, 4.974, 9.592], [4.308, 0.776, 5.794], [6.156, 5.583, 10.627], [2.3, 9.257, 10.424], [6.03, 9.64, 8.768], [7.02, 7.79, 5.712], [2.105, 8.127, 14.788], [3.771, 0.428, 11.83], [7.302, 1.797, 8.18], [9.864, 8.646, 9.736], [4.41, 7.724, 5.35], [0.564, 7.515, 6.182], [6.924, 8.465, 11.397], [9.622, 7.086, 5.554], [4.414, 2.258, 5.046], [3.25, 0.05, 10.28], [9.466, 0.484, 11.227], [1.221, 1.483, 8.667], [6.127, 2.892, 8.221], [3.434, 6.524, 5.832], [5.068, 4.621, 11.352], [3.928, 3.719, 7.168], [5.436, 10.142, 5.437], [4.317, 1.161, 7.386], [8.194, 6.815, 6.305], [3.628, 3.622, 5.58], [8.135, 2.38, 6.896], [1.832, 6.685, 11.616], [0.884, 2.815, 6.164], [3.536, 6.479, 7.442], [10.175, 1.508, 8.982], [1.424, 10.497, 6.243], [8.848, 4.271, 8.409], [2.868, 0.084, 5.506], [5.616, 8.594, 6.001], [9.669, 3.336, 10.764], [0.703, 9.109, 5.924], [6.367, 6.957, 11.461], [2.798, 3.577, 11.936], [4.684, 10.262, 9.545], [10.112, 3.799, 6.075], [4.136, 2.694, 9.69], [3.989, 6.166, 8.94], [1.507, 2.741, 7.68], [5.589, 5.806, 9.105], [0.39, 9.16, 12.326], [4.512, 9.685, 12.692], [3.809, 7.408, 9.923], [3.55, 2.64, 15.198], [5.92, 7.179, 19.168], [9.699, -0.549, 22.197], [7.951, 8.834, 21.91], [9.653, -0.247, 20.03], [6.199, 8.512, 23.722], [7.95, 6.111, 21.718], [7.946, 0.861, 21.71], [1.117, 6.153, 19.567], [-0.04, 8.256, 16.436], [0.102, 6.367, 14.505], [4.448, 7.365, 23.299], [9.717, 5.26, 19.914], [8.022, -0.142, 17.846], [0.947, 7.367, 23.302], [0.947, 3.588, 21.912], [4.569, 4.824, 17.844], [4.448, 8.835, 21.907], [7.948, 2.112, 23.296], [2.691, 1.893, 18.881], [7.949, 3.586, 21.91], [0.633, 8.03, 19.103], [7.756, 6.128, 19.556], [2.699, 0.82, 23.666], [2.703, 6.071, 23.675], [2.387, 5.317, 15.056], [6.198, 4.7, 22.201], [2.566, -0.277, 20.143], [6.409, 8.94, 18.315], [0.883, -0.085, 18.036], [4.446, 3.587, 21.911], [6.195, 6.072, 23.67], [6.197, 0.82, 23.664], [0.758, 5.612, 17.577], [2.63, 4.836, 20.076], [4.444, 6.112, 21.715], [0.967, 2.485, 16.761], [4.446, 0.861, 21.71], [9.694, 0.818, 23.669], [0.948, 8.836, 21.91], [2.698, -0.549, 22.195], [0.945, 6.114, 21.72], [2.908, 7.461, 17.04], [8.016, 1.122, 19.588], [7.95, 7.364, 23.301], [2.953, 1.552, 16.801], [2.697, 8.513, 23.722], [0.944, 0.863, 21.712], [4.447, 2.112, 23.296], [9.7, 8.511, 23.726], [9.695, 6.069, 23.678], [9.762, 9.109, 18.116], [9.698, 4.702, 22.204], [0.952, 1.101, 19.642], [0.946, 2.114, 23.298], [6.2, -0.551, 22.194], [2.697, 4.702, 22.203], [4.348, 5.923, 19.556], [7.745, 4.932, 18.021], [6.154, 2.176, 19.798], [6.454, -0.306, 20.024], [4.103, 8.472, 15.564], [6.153, 3.514, 18.18], [4.518, 0.887, 19.543], [6.197, 3.26, 23.724], [6.142, 4.831, 20.078], [7.889, 2.367, 17.963], [6.217, 3.365, 16.125], [9.885, 2.328, 19.493], [9.697, 3.259, 23.726], [2.52, 8.969, 18.428], [2.696, 3.26, 23.726], [4.531, 4.784, 15.637], [0.766, 3.053, 13.668], [0.048, 2.1, 15.139], [9.331, 0.593, 15.036], [4.855, 6.786, 15.005], [7.454, 1.528, 16.067], [5.846, 9.044, 16.471], [4.872, 1.692, 17.651], [1.338, 5.22, 13.119], [8.43, 8.606, 11.922], [4.317, -0.374, 14.2], [0.328, 9.321, 14.454], [2.929, 7.317, 19.63], [3.09, -0.392, 16.732], [1.473, 0.712, 14.719], [8.28, 7.843, 18.667], [9.072, 3.111, 15.748], [4.487, -0.967, 18.766], [2.76, 1.851, 13.397], [1.304, 6.68, 15.914], [9.685, 3.844, 17.846], [3.75, 8.322, 12.35]]}, "notes_on_the_results": {"known_limit": "Where our DFT code holds a lanthanide's 4f shell in the core, it uses pslibrary's PAW files with an added f projector. That projector was set by agreement with VASP, so a repeat in VASP isn't wholly independent. "}, "run_times": ["melt and quench of 2 cells with the learned potential PET-MAD, 64 runs (166 atoms): 2,088 to 6,981 s each on 4 vCPUs (AMD EPYC, Intel Xeon).", "r²SCAN relaxation in our DFT code, 127 runs (166 atoms): 126 to 1,321 s each on 16 vCPUs (AMD EPYC, Intel Xeon).", "HSE06 single point in our DFT code, 4 runs (166 atoms): 553 to 970 s each on 16 vCPUs (AMD EPYC, Intel Xeon)."]}